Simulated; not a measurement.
{"formula": "Y5Al3", "space_group": "P6_3/mcm", "property": "electric field gradients and quadrupole couplings", "method": {"name": "r²SCAN", "program": "dft", "known_error": "In our tests on 74 crystals, none a known magnet or with a U, 83 quadrupole couplings lay typically 10% from the measured ones, but small ones can be far off, and in four salts with nearly degenerate d orbitals Fe's Mössbauer splittings were mostly 1.6 to 3 times too large."}, "notes": ["The gradients are for atoms at rest. Vzz is the tensor's principal value of largest size. A coupling is the size of eQVzz/h, for the isotope's tabulated quadrupole moment Q (Stone, IAEA, INDC(NDS)-0833, 2021). A site's number counts its element's sites in the structure's order.", "The gradients are those of the magnetic state, whose order, uneven filling of the orbitals or slight distortion can give a site a gradient or an asymmetry that the structure's symmetry forbids. Where it makes a site's atoms differ, the largest is given. An NQR line leaves out the hyperfine field of that order, which would split it."], "caution": "Some of these results are doubtful; see the notes after them.", "values": {"sites": {"Y1": {"Vzz_1e21_V_per_m2": -0.95, "asymmetry": 0.0}, "Y2": {"Vzz_1e21_V_per_m2": -5.61, "asymmetry": 0.34}, "Al": {"Vzz_1e21_V_per_m2": 2.52, "asymmetry": 0.32, "Vzz_axis": "along c", "isotope": "27Al", "quadrupole_coupling_size_MHz": 8.95, "highest_NQR_line_MHz": 2.63}}}, "structure": {"cell": {"a": 8.867, "c": 6.505}, "sites": [["Y", "4d", "1/3", "2/3", 0], ["Y", "6g", 0.2458, 0, 0.25], ["Al", "6g", 0.6009, 0, 0.25]], "relaxed_in": "r²SCAN", "starting_structure": "a calculated one from the Materials Project"}, "ground_state": {"method": "r²SCAN", "program": "dft", "energy_above_hull_meV_per_atom": 44, "magnetic_order": "ferromagnetic", "kind_of_order_is_decided_in_this_method": false}, "notes_on_the_results": {"notes": ["By Löwdin's projections, Al's p orbital along the axis of Vzz holds 0.79 electrons, and the two across it 0.95 each on average. These counts move charge from anions to cations, so they compare only between sites with like neighbours, and to about 0.03 electron. In our tests an imbalance of under 0.2 electron followed the gradient poorly.", "At Y1 and Y2, a coarser mesh of k-points may change the gradient by up to a quarter, or by 0.04 × 10²¹ V/m² where it is small.", "The remaining notes are on the crystal's structure and ground state.", "Another structure of this formula, one built by analogy in space group I4/mcm, lies 36 meV per atom below the crystal.", "The magnetic order is undecided, since the lowest states are too close to rank with confidence. DFT often gives a metal weak moments that the real one lacks, so this one's may not be real."]}, "run_times": {"this_property": ["r²SCAN single point with electric field gradients, 2 runs (16 atoms, spin-polarised): 28 s (288 k-points) and 72 s (490 k-points) on 16 vCPUs.", "r²SCAN single point (16 atoms, 288 k-points, spin-polarised): 71 s on 16 vCPUs (Intel Xeon).", "Together these used 46 vCPU-minutes."]}}